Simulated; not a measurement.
{"material": "amorphous SiO₂/largely crystalline HfO₂ with an oxide layer of 50% Lu and 50% V", "family": "dipole layers between amorphous silica and largely crystalline hafnia", "design": {"dopant": "V", "codopant": "Lu", "share": 50}, "added_cations_1e14_per_cm2": {"Lu": 3.63, "V": 3.63}, "method": "Learned potentials made this structure. NEP89 quenched the two films, and PET-MAD relaxed them, and then, with every mass set to 25 u, melted the middle of the stack at 5000 K, held it at 3200 K for 4.5 ps, cooled it to 1400 K in 9 ps and then to 100 K, and relaxed it. r²SCAN at 500 eV (PAW, Γ point, dipole correction) then relaxed it for up to 12 steps, towards 0.12 eV/Å. Atoms tagged 0 stayed where the potentials put them, and those tagged 2 moved as one body. The undoped stacks' and crystalline oxides' values were calculated beforehand in the DFT code, with the same PAW files. A threshold shift is the vacuum step of a blank, which is the same stack with a layer of HfO₂, less this stack's.", "check_against_measurements": "This method missed its check: for six elements, differences between mean shifts were 0.32 V off, where 0.25 was allowed and predicting no change gives 0.44. That supports a large change's direction, and not its size. The other quantities are unchecked. No measured shift was compared for Lu. No measured shift was compared for V.", "limits": "There is no silicon channel, gate metal or fixed charge, and the layer was put at the interface by hand. The potentials have no explicit long-range electrostatics. PET-MAD's energies favour large dipoles more than r²SCAN's do, so it probably exaggerates differences between layers. The slab's free faces can set its gap. The melt's height is fixed by an assumed volume for each oxide, which the added thickness mostly repeats.", "note": "This is one small glass. Its step scatters from glass to glass by 0.6 to 1.2 V, depending on the layer, so only the mean of many is a prediction. A state's shares are as the DFT code divides it among the atoms, and another division would give other shares.", "zero_of_the_shifts": "The blank only adds HfO₂ to HfO₂, which should shift nothing, yet its vacuum step lies 0.26 ± 0.05 V from that of the stack with no layer, for an unknown cause. So the zero of these shifts is unsure by about that much, and those from the blank were mostly more negative than the measured ones. This layer's mean shift is negative from the blank and positive from the stack with no layer, so the calculation doesn't show which way it moves a threshold.", "threshold_shift_of_all_cells_V": {"mean": -0.132, "standard_error": 0.076, "cells": 128, "mean_from_the_stack_with_no_layer": 0.132}, "r2SCAN": {"vacuum_step_hafnia_less_silica_eV": -1.356, "slab_gap_eV": 2.404, "highest_filled_state_shares": {"O": 0.92, "Si": 0.03, "Hf": 0.0, "Lu": 0.05, "V": 0.0}, "lowest_empty_state_shares": {"O": 0.28, "Si": 0.0, "Hf": 0.01, "Lu": 0.01, "V": 0.7}, "threshold_shift_V": 0.211, "largest_force_left_eV_per_angstrom": 0.08, "dopants": {"Lu": {"effective_coordination_number": 5.34, "oxygen_bond_angstrom": 2.196, "share_of_its_oxygens_on_Si": 0.18, "share_of_its_oxygens_on_Hf": 0.64}, "V": {"effective_coordination_number": 3.86, "oxygen_bond_angstrom": 1.701, "share_of_its_oxygens_on_Si": 0.27, "share_of_its_oxygens_on_Hf": 0.33}}, "Si_O_Si_bridges": 44, "oxygens_on_one_Si": 8, "O_O_bonds": 0}, "structure_from_the_learned_potentials": {"cell_angstrom": [10.5, 10.5, 30.0], "elements": "O O O O O O O O O Si O O Si Si O Si Si Si O O O O O O O Si O O O O O Si O O O O O O O O O O Si Si Si O Si O O O Si O O O Si Si O O Si Si Si O Si O Si Si O O Si O Si Si O Hf O O Hf Hf Hf O O Hf Hf O O O O Hf O O O O Hf Hf Hf Hf Hf O O O O Hf Hf O O O Hf O Hf O O O Hf Hf O O Hf O O Hf O Hf O O O Hf Hf O O O O O O Hf O O O O O O O O O O Lu O O V Lu O O O O O O O Lu O O O V O O V V O O Lu", "tags": "011011101101010001010010001001110010000111001101111111010001000001001111211122121221111211221111112221122222122211212222221212211111221222121111111111111111111111111111", "positions_angstrom": [[2.528, 2.356, 7.994], [3.225, 0.271, 12.342], [9.561, 0.948, 10.194], [9.384, 2.866, 5.722], [2.784, 2.943, 12.323], [0.696, 4.441, 11.69], [0.037, 3.793, 20.978], [5.701, 1.542, 8.38], [4.54, 1.895, 10.709], [2.374, 8.74, 9.62], [9.777, 0.232, 5.991], [5.825, 5.293, 18.623], [1.121, 2.605, 8.768], [2.36, 8.601, 15.409], [4.651, 5.591, 5.452], [5.046, 5.304, 8.606], [5.757, 1.38, 6.767], [10.144, 10.002, 9.848], [10.267, 6.33, 7.807], [9.079, 3.052, 11.536], [6.161, 8.542, 8.109], [0.676, 4.146, 8.612], [6.05, 0.209, 12.603], [8.3, 8.687, 6.44], [2.06, 7.514, 8.592], [2.782, 2.344, 6.376], [1.0, 9.101, 16.221], [6.246, 7.569, 5.666], [6.214, 5.723, 7.574], [9.708, 9.01, 11.068], [1.245, 9.896, 9.587], [9.555, 4.609, 11.582], [2.756, 3.814, 5.688], [6.211, 10.37, 6.292], [7.084, 1.9, 10.556], [10.495, 1.789, 7.927], [9.468, 9.701, 8.446], [2.093, 6.323, 6.283], [4.251, 1.66, 6.154], [3.819, 9.19, 9.058], [1.319, 2.229, 10.316], [5.834, 8.946, 10.587], [6.706, 8.83, 6.612], [8.045, 3.649, 6.308], [3.142, 9.144, 12.536], [4.781, 2.211, 13.463], [3.29, 5.213, 6.27], [8.582, 0.444, 12.447], [0.598, 2.136, 13.051], [4.832, 6.681, 9.487], [3.887, 1.754, 12.158], [5.558, 3.997, 9.472], [7.433, 2.707, 13.782], [8.923, 5.259, 12.877], [1.117, 7.121, 7.321], [8.532, 1.592, 11.238], [1.428, 1.684, 5.727], [7.371, 4.934, 5.48], [9.78, 4.975, 8.573], [1.213, 2.898, 11.79], [6.162, 5.963, 5.969], [6.855, 2.518, 6.331], [9.676, 9.382, 6.875], [8.59, 4.231, 7.748], [10.389, 1.69, 6.295], [5.15, 8.286, 9.302], [3.717, 4.89, 7.801], [0.492, 8.458, 6.63], [5.98, 9.152, 12.161], [9.263, 5.257, 10.094], [5.753, 2.384, 9.756], [8.87, 9.303, 12.437], [3.535, 9.152, 24.548], [9.694, 2.016, 17.428], [7.375, 6.7, 14.63], [8.624, 0.289, 17.64], [1.786, 2.751, 24.118], [1.787, 8.0, 24.116], [1.701, 3.856, 19.951], [7.038, 6.711, 24.484], [3.217, 2.567, 20.206], [3.535, 5.336, 23.017], [5.286, 7.999, 24.116], [8.488, 8.546, 16.223], [0.685, 3.29, 18.298], [6.306, 0.847, 15.377], [6.619, 2.878, 20.563], [0.04, 0.086, 23.017], [4.06, 7.692, 20.099], [9.855, 7.087, 18.109], [0.034, 3.902, 24.541], [5.285, 9.466, 22.728], [1.882, 0.149, 19.962], [5.081, 1.766, 20.208], [5.339, 6.113, 20.382], [9.807, 9.11, 17.654], [1.895, 0.486, 16.732], [1.567, 5.63, 18.879], [0.037, 6.712, 24.484], [3.538, 1.462, 24.49], [1.787, 4.215, 22.726], [8.507, 3.716, 20.541], [10.308, 5.197, 17.515], [8.789, 9.47, 22.724], [1.788, 1.489, 22.536], [8.79, 6.741, 22.53], [8.786, 2.749, 24.111], [0.037, 9.154, 24.542], [5.4, 9.231, 20.323], [7.034, 3.9, 24.537], [5.283, 1.487, 22.53], [7.038, 1.46, 24.481], [8.789, 6.927, 20.022], [1.95, 7.003, 20.334], [5.286, 6.738, 22.532], [0.502, 0.374, 18.285], [5.285, 2.75, 24.111], [8.786, 4.219, 22.723], [8.792, 1.49, 22.528], [0.036, 5.335, 23.016], [1.789, 6.737, 22.533], [7.037, 0.084, 23.015], [9.022, 8.874, 19.517], [3.536, 3.903, 24.544], [8.879, 2.285, 19.265], [7.035, 5.336, 23.016], [3.536, 0.085, 23.022], [1.644, 8.768, 19.536], [2.705, 7.078, 15.781], [5.315, 2.552, 18.1], [3.381, 5.351, 20.836], [3.765, 10.491, 20.9], [1.789, 9.464, 22.724], [8.788, 8.002, 24.112], [6.815, 0.062, 20.978], [3.536, 6.71, 24.488], [0.037, 1.461, 24.488], [5.284, 4.217, 22.722], [7.253, 5.423, 20.952], [7.037, 9.152, 24.541], [5.511, 0.042, 18.867], [9.113, 3.755, 16.546], [4.639, 8.567, 12.866], [8.908, 5.046, 19.067], [8.711, 0.364, 20.074], [6.67, 7.692, 20.081], [3.442, 9.627, 16.041], [2.817, 5.34, 15.827], [4.846, 0.696, 16.929], [6.282, 4.254, 16.07], [9.584, 8.586, 13.706], [2.21, 8.788, 13.811], [0.137, 0.299, 20.937], [3.737, 4.674, 17.152], [3.346, 4.652, 14.472], [3.176, 1.747, 15.82], [8.121, 4.593, 14.734], [9.69, 6.17, 15.608], [0.49, 1.652, 15.883], [3.031, 0.669, 18.328], [6.321, 1.467, 13.836], [2.562, 8.404, 11.212], [1.284, 4.615, 15.965], [5.389, 4.152, 17.441], [8.784, 7.495, 14.939], [0.047, 6.589, 20.842], [7.423, 8.549, 12.501], [1.831, 2.836, 14.606]]}, "structure_after_r2SCAN": {"cell_angstrom": [10.5, 10.5, 30.0], "elements": "O O O O O O O O O Si O O Si Si O Si Si Si O O O O O O O Si O O O O O Si O O O O O O O O O O Si Si Si O Si O O O Si O O O Si Si O O Si Si Si O Si O Si Si O O Si O Si Si O Hf O O Hf Hf Hf O O Hf Hf O O O O Hf O O O O Hf Hf Hf Hf Hf O O O O Hf Hf O O O Hf O Hf O O O Hf Hf O O Hf O O Hf O Hf O O O Hf Hf O O O O O O Hf O O O O O O O O O O Lu O O V Lu O O O O O O O Lu O O O V O O V V O O Lu", "tags": "011011101101010001010010001001110010000111001101111111010001000001001111211122121221111211221111112221122222122211212222221212211111221222121111111111111111111111111111", "positions_angstrom": [[2.528, 2.356, 7.994], [3.195, 0.339, 12.354], [9.538, 0.988, 10.178], [9.384, 2.866, 5.722], [2.797, 3.001, 12.296], [0.734, 4.488, 11.643], [-0.039, 4.046, 20.932], [5.701, 1.542, 8.38], [4.514, 1.912, 10.68], [2.368, 8.736, 9.638], [9.777, 0.232, 5.991], [5.715, 5.663, 18.523], [1.121, 2.605, 8.768], [2.309, 8.822, 15.44], [4.651, 5.591, 5.452], [5.046, 5.304, 8.606], [5.757, 1.38, 6.767], [10.125, 10.034, 9.852], [10.267, 6.33, 7.807], [9.095, 3.136, 11.486], [6.161, 8.542, 8.109], [0.676, 4.146, 8.612], [5.996, 0.326, 12.477], [8.3, 8.687, 6.44], [2.06, 7.514, 8.592], [2.782, 2.344, 6.376], [0.942, 9.376, 16.192], [6.246, 7.569, 5.666], [6.214, 5.723, 7.574], [9.655, 9.107, 11.109], [1.227, 9.888, 9.602], [9.596, 4.68, 11.562], [2.756, 3.814, 5.688], [6.211, 10.37, 6.292], [7.081, 1.987, 10.538], [10.495, 1.789, 7.927], [9.468, 9.701, 8.446], [2.093, 6.323, 6.283], [4.251, 1.66, 6.154], [3.826, 9.186, 9.101], [1.315, 2.224, 10.312], [5.879, 8.892, 10.6], [6.706, 8.83, 6.612], [8.045, 3.649, 6.308], [3.124, 9.212, 12.552], [4.842, 2.324, 13.39], [3.29, 5.213, 6.27], [8.529, 0.599, 12.465], [0.595, 2.222, 13.032], [4.827, 6.676, 9.486], [3.896, 1.8, 12.148], [5.551, 4.009, 9.468], [7.438, 2.854, 13.811], [8.998, 5.343, 12.867], [1.117, 7.121, 7.321], [8.528, 1.688, 11.201], [1.428, 1.684, 5.727], [7.371, 4.934, 5.48], [9.78, 4.975, 8.573], [1.231, 2.94, 11.76], [6.162, 5.963, 5.969], [6.855, 2.518, 6.331], [9.676, 9.382, 6.875], [8.59, 4.231, 7.748], [10.389, 1.69, 6.295], [5.161, 8.274, 9.312], [3.717, 4.89, 7.801], [0.492, 8.458, 6.63], [5.959, 9.242, 12.153], [9.276, 5.318, 10.082], [5.732, 2.402, 9.742], [8.839, 9.459, 12.473], [3.474, 9.738, 24.469], [9.667, 2.354, 17.417], [7.368, 6.89, 14.631], [8.591, 0.616, 17.612], [1.726, 3.338, 24.039], [1.726, 8.587, 24.037], [1.629, 4.218, 19.954], [6.977, 7.297, 24.406], [3.191, 2.983, 20.105], [3.475, 5.923, 22.939], [5.226, 8.586, 24.038], [8.414, 8.782, 16.266], [0.623, 3.616, 18.301], [6.268, 0.902, 15.261], [6.509, 3.387, 20.473], [-0.021, 0.673, 22.938], [3.993, 8.11, 19.985], [9.853, 7.434, 18.124], [-0.027, 4.488, 24.463], [5.224, 10.053, 22.65], [1.829, 0.548, 19.881], [5.061, 2.178, 20.108], [5.29, 6.533, 20.27], [9.764, 9.442, 17.646], [1.845, 0.782, 16.645], [1.515, 5.969, 18.816], [-0.024, 7.299, 24.405], [3.477, 2.048, 24.412], [1.726, 4.802, 22.647], [8.447, 4.094, 20.506], [10.27, 5.528, 17.522], [8.728, 10.057, 22.646], [1.728, 2.075, 22.457], [8.729, 7.328, 22.451], [8.726, 3.336, 24.032], [-0.024, 9.74, 24.463], [5.321, 9.636, 20.296], [6.973, 4.486, 24.458], [5.222, 2.074, 22.451], [6.977, 2.047, 24.402], [8.742, 7.301, 19.996], [1.894, 7.375, 20.246], [5.226, 7.325, 22.454], [0.467, 0.7, 18.211], [5.224, 3.336, 24.032], [8.725, 4.805, 22.644], [8.731, 2.077, 22.45], [-0.025, 5.922, 22.937], [1.728, 7.324, 22.454], [6.976, 0.67, 22.936], [9.014, 9.237, 19.526], [3.476, 4.489, 24.465], [8.754, 2.656, 19.206], [6.975, 5.922, 22.937], [3.476, 0.671, 22.943], [1.563, 9.155, 19.523], [2.641, 7.329, 15.941], [5.318, 2.845, 18.003], [3.334, 5.814, 20.78], [3.703, 10.951, 20.825], [1.728, 10.051, 22.645], [8.727, 8.589, 24.034], [6.699, 0.603, 20.887], [3.475, 7.297, 24.409], [-0.024, 2.047, 24.409], [5.223, 4.803, 22.643], [7.204, 5.896, 20.877], [6.976, 9.738, 24.462], [5.448, 0.334, 18.778], [9.063, 4.068, 16.537], [4.629, 8.661, 12.88], [8.843, 5.414, 19.032], [8.643, 0.729, 20.021], [6.608, 8.12, 19.992], [3.39, 9.883, 16.001], [2.734, 5.594, 15.786], [4.803, 0.96, 16.846], [6.225, 4.556, 16.0], [9.58, 8.829, 13.763], [2.192, 8.864, 13.83], [0.092, 0.79, 20.851], [3.665, 4.84, 17.062], [3.231, 4.98, 14.378], [3.152, 1.998, 15.7], [8.095, 4.802, 14.716], [9.697, 6.469, 15.621], [0.46, 1.991, 15.855], [2.986, 1.018, 18.227], [6.377, 1.563, 13.745], [2.549, 8.436, 11.241], [1.214, 4.861, 15.939], [5.338, 4.455, 17.374], [8.743, 7.747, 14.976], [0.002, 6.808, 20.826], [7.404, 8.701, 12.589], [1.787, 3.105, 14.543]]}, "run_times": ["melt and quench of 2 cells with the learned potential PET-MAD, 64 runs (168 atoms): 2,407 to 5,410 s each on 4 vCPUs (AMD EPYC, Intel Xeon).", "r²SCAN relaxation, 128 runs (168 atoms): 108 to 1,601 s each on 16 vCPUs (AMD EPYC, Intel Xeon).", "HSE06 single point, 4 runs (168 atoms): 664 to 1,218 s each on 16 vCPUs (AMD EPYC, Intel Xeon)."]}